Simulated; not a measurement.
{"formula": "Cs2Na2ZnAs2", "space_group": "R-3m", "property": "Bader charges", "method": {"name": "r²SCAN+rVV10, with Bader's analysis of the density", "program": "our DFT code", "known_error": "In our tests on over 100 crystals, our DFT code's and VASP's mean charges of an element differed by 0.01 e in the median, and by about 0.3 e at most, in perchlorates, where our DFT code's match a calculation with all the electrons."}, "notes": ["A Bader charge is not an oxidation state: in a salt it's usually smaller, and in an alloy it also counts how the atoms share the space.", "Our own script averages the atoms' charges, and gives any maximum of the density on a bond between two like atoms of a non-metal or metalloid to those atoms."], "caution": "The crystal's structure or ground state is in some doubt; see the notes after the results.", "values": {"mean_charges_e": {"Cs": 0.67, "Na": 0.81, "Zn": 0.0, "As": -1.48}, "mean_basin_volumes_Å3": {"Cs": 40.8, "Na": 13.1, "Zn": 34.7, "As": 51.6}}, "structure": {"cell": {"a": 5.36, "c": 30.219}, "sites": [["Cs", "6c", 0, 0, 0.2054], ["Na", "6c", 0, 0, 0.3802], ["Zn", "3a", 0, 0, 0], ["As", "6c", 0, 0, 0.0751]], "relaxed_in": "r²SCAN+rVV10", "starting_structure": "a calculated one from the Open Quantum Materials Database"}, "ground_state": {"method": "r²SCAN+rVV10", "program": "our DFT code", "energy_above_hull_meV_per_atom": 72, "magnetic_order": "none"}, "notes_on_the_results": {"notes": ["The remaining notes are on the crystal's structure and ground state.", "At its size, the gap in r²SCAN+rVV10 is typically 20 to 40% too narrow, by our tests, and can be under half the real one."]}, "run_times": {"this_property": ["Our DFT code, r²SCAN+rVV10 single point with Bader charges (7 atoms, 196 k-points): 30 s on 4 vCPUs (Intel Xeon)."]}}